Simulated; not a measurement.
{"formula": "KLi6IrO6", "space_group": "R-3m", "property": "electric field gradients and quadrupole couplings", "method": {"name": "r²SCAN", "program": "dft", "known_error": "These runs use the DFT code's usual PAW data, as the ground state did."}, "notes": ["The gradients are for atoms at rest. Vzz is the tensor's principal value of largest size. A coupling is the size of eQVzz/h, for the isotope's tabulated quadrupole moment Q (Stone, IAEA, INDC(NDS)-0833, 2021).", "Spin–orbit coupling is left out, which can move the gradients at and beside Ir. In our tests it moved some heavy elements' by next to nothing, and Bi's in Bi₂Se₃ by over half.", "The gradient at Ir depends on how its open d shell is filled, which spin–orbit coupling, left out here, can change. In our tests on four salts of Fe with nearly degenerate d orbitals, the splittings were mostly 1.6 to 3 times too large.", "The remaining notes are on the crystal's structure and ground state.", "The magnetic orders were compared without spin–orbit coupling, which is strong on Ir, and can change which is lowest.", "r²SCAN can choose the wrong magnetic order, or give one to a crystal that really has none."], "caution": "The crystal's structure or ground state is in some doubt; see the notes after the results.", "values": {"sites": {"K": {"Vzz_1e21_V_per_m2": -2.5, "asymmetry": 0.32, "isotope": "39K", "quadrupole_coupling_size_MHz": 3.64, "highest_NQR_line_MHz": 1.85}, "Li": {"Vzz_1e21_V_per_m2": 0.189, "asymmetry": 0.34, "isotope": "7Li", "quadrupole_coupling_size_MHz": 0.182, "highest_NQR_line_MHz": 0.093}, "Ir": {"Vzz_1e21_V_per_m2": 28.9, "asymmetry": 0.02, "Vzz_axis": "towards a neighbouring O", "isotope": "191Ir", "quadrupole_coupling_size_MHz": 571, "highest_NQR_line_MHz": 285}, "O": {"Vzz_1e21_V_per_m2": 9.38, "asymmetry": 0.42, "isotope": "17O", "quadrupole_coupling_size_MHz": 5.81, "highest_NQR_line_MHz": 1.69}}}, "structure": {"cell": {"a": 8.161, "c": 7.107}, "sites": [["K", "3a", 0, 0, 0], ["Li", "18g", 0.3393, 0, 0.5], ["Ir", "3b", 0, 0, 0.5], ["O", "18h", 0.1177, 0.8823, 0.6565]], "relaxed_in": "r²SCAN", "starting_structure": "a calculated one from the Materials Project"}, "ground_state": {"method": "r²SCAN", "program": "dft", "energy_above_hull_meV_per_atom": 0, "magnetic_order": "antiferromagnetic"}, "notes_on_the_results": {"notes": ["By Löwdin's projections in the DFT code, Ir's d orbitals hold 6.75 electrons, and dxy + dx²−y² − (dxz + dyz)/2 − dz² is +0.54, with z along the axis of Vzz. These counts move charge from anions to cations, so they compare only between sites with like neighbours, and to about 0.03 electron. A positive imbalance makes Vzz more positive, but uneven p orbitals, which aren't counted, often outweigh it.", "The gradient at Ir is less sure than the known error says.", "The gradients are those of the magnetic state, whose order, uneven filling of the orbitals or slight distortion can give a site a gradient or an asymmetry that the structure's symmetry forbids. Where it makes a site's atoms differ, the largest is given. Vzz runs from +6.89 to +9.38 at O. An NQR line leaves out the hyperfine field of that order, which would split it.", "The remaining notes are on the crystal's structure and ground state.", "A distortion to a lower symmetry strains the crystal by up to 1.4% and shifts atoms by up to 0.03 Å, which is averaged out in the structure that is given.", "Without a U, the gap in r²SCAN of a compound with moments on an open d shell can be several times too narrow.", "By the formula's charges, its Ir has four 5d electrons, and in an octahedron spin–orbit coupling usually leaves such an ion with no moment (J = 0). So the real crystal may well have no moments on Ir, and no order of them. In our tests K₂OsBr₆ and Ba₂YIrO₆ kept their moments even with the coupling, though both are really non-magnetic (Warzanowski et al., doi:10.1103/PhysRevB.108.125120, 2023; and Hammerath et al., arXiv:1707.06027, 2017)."]}, "run_times": {"this_property": ["r²SCAN single point with electric field gradients (28 atoms, 144 k-points, spin-polarised): 1.7 min on 4 vCPUs (Intel Xeon).", "r²SCAN single point (28 atoms, 144 k-points, spin-polarised): 23 s on 16 vCPUs (AMD EPYC).", "Together these used 13 vCPU-minutes."]}}